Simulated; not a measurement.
{"formula": "PbYCuO3", "space_group": "Cmcm", "property": "electric field gradients and quadrupole couplings", "method": {"name": "r²SCAN", "program": "dft", "known_error": "In our tests on 74 crystals, 83 quadrupole couplings of various elements lay typically 10% from the measured ones, and within 25% four times in five, though small ones can be far off."}, "notes": ["The gradients are for atoms at rest. Vzz is the tensor's principal value of largest size. A coupling is the size of eQVzz/h, for the isotope's tabulated quadrupole moment Q (Stone, IAEA, INDC(NDS)-0833, 2021). A site's number counts its element's sites in the structure's order.", "Spin–orbit coupling is left out, which can move the gradients at and beside Pb. In our tests it moved some heavy elements' by next to nothing, and Bi's in Bi₂Se₃ by over half.", "We haven't compared a gradient at Pb with measurement, so the known error doesn't cover it.", "The remaining notes are on the crystal's structure and ground state.", "r²SCAN binds monovalent Cu in oxides too weakly against divalent Cu and the metal, by about 0.1 eV for each Cu atom in our test against measurement. So it makes Cu₂O unstable against CuO and Cu, though the real one is stable.", "r²SCAN puts Cu's and Ag's filled d levels too high, so such a compound's gap is typically 0.8 to 1.5 eV too narrow, and can close.", "With spin–orbit coupling a gap in r²SCAN is usually too narrow, so it needn't be nearer the real one than the gap without."], "values": {"sites": {"Pb": {"Vzz_1e21_V_per_m2": 23.4, "asymmetry": 0.79}, "Y": {"Vzz_1e21_V_per_m2": 11.6, "asymmetry": 0.27}, "Cu": {"Vzz_1e21_V_per_m2": -10.8, "asymmetry": 0.12, "Vzz_axis": "along c (towards a neighbouring O)", "isotope": "63Cu", "quadrupole_coupling_size_MHz": 57.5, "highest_NQR_line_MHz": 28.8}, "O1": {"Vzz_1e21_V_per_m2": -5.59, "asymmetry": 0.42, "isotope": "17O", "quadrupole_coupling_size_MHz": 3.46, "highest_NQR_line_MHz": 1.0}, "O2": {"Vzz_1e21_V_per_m2": 6.34, "asymmetry": 0.21, "isotope": "17O", "quadrupole_coupling_size_MHz": 3.93, "highest_NQR_line_MHz": 1.17}}}, "structure": {"cell": {"a": 3.584, "b": 13.226, "c": 8.188}, "sites": [["Pb", "4c", 0, 0.3166, 0.25], ["Y", "4a", 0, 0, 0], ["Cu", "4c", 0, 0.6285, 0.25], ["O", "4c", 0, 0.9277, 0.25], ["O", "8f", 0, 0.3912, 0.5306]], "relaxed_in": "r²SCAN", "starting_structure": "a calculated one from the Open Quantum Materials Database"}, "ground_state": {"method": "r²SCAN", "program": "dft", "energy_above_hull_meV_per_atom": 66, "magnetic_order": "none"}, "notes_on_the_results": {"notes": ["By Löwdin's projections, Cu's d orbitals hold 9.61 electrons, and dxy + dx²−y² − (dxz + dyz)/2 − dz² is +0.29, with z along the axis of Vzz. These counts move charge from anions to cations, so they compare only between sites with like neighbours, and to about 0.03 electron. A positive imbalance makes Vzz more positive, but uneven p orbitals, which aren't counted, often outweigh it."]}, "run_times": {"this_property": ["r²SCAN single point with electric field gradients (12 atoms, 270 k-points): 35 s on 4 vCPUs (Intel Xeon).", "r²SCAN single point (12 atoms, 270 k-points): 50 s on 4 vCPUs (Intel Xeon).", "Together these used 5.7 vCPU-minutes."]}}